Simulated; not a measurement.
{"property": "core-level binding energies and their shifts (XPS)", "surface": "amorphous Si₃N₄ with 4.3 F and 4.3 NH per nm²", "species": "GaMe3 (trimethylgallium), adsorbed whole. Its Ga is bonded to 1 N of the surface.", "structure_from": "r²SCAN+rVV10 in our DFT code relaxed it, after a search with a learned potential. It's the lowest structure found in which the adsorbate stays whole, and its reactions, which may lead lower, weren't searched for. In that functional it lies at -0.78 eV from the clean slab and the free adsorbate.", "series": ["Core levels after adsorption of the compounds MMe3 on amorphous Si₃N₄ with 4.3 F and 4.3 NH per nm², changing the central atom M"], "slab": "The slab was cut from a glass that learned NEP potentials quenched from the melt, and that r²SCAN+rVV10 relaxed to zero stress. Its lower part is held, and the cut bonds there are capped with H. The learned PET-MAD-S 1.6 annealed both the glass and the slab's top, and r²SCAN+rVV10 then chose among several forms. Here its cell has 31 Si, 41 N, 27 H, 5 F, Ga and 3 C in all, on 1.16 nm², which makes 0.86 of the added species per nm². This is one patch of 1.2 nm² of one glass, whose sites differ from each other and from other patches'. Its top has tetrahedra that share an edge, which may be unusually reactive. The clean face is metastable, as a rearranged form of a slab of 95 atoms lies about 1.7 eV lower in r²SCAN+rVV10.", "definition": "A binding energy is the energy that takes one electron out of that atom's core shell, with the other electrons relaxed and the nuclei held, as in the main line of an X-ray photoelectron spectrum (XPS). It counts from the clean face's vacuum level, with the substrate's own lines held where they are on the clean face, as spectra are aligned in practice. A measured spectrum counts from the sample's Fermi level, and so lies several eV lower, so it's the distances between the lines here, the substrate's included, that compare with one. A shift is this line less the other, so that a positive one is a higher binding energy. Its initial-state part is the change in the depth of the shell's Kohn–Sham level without a hole, and its final-state part is the rest, which is negative where the hole is better screened. Satellites, multiplets and vibrations are left out.", "method": "Plane-wave PAW DFT in VASP 6.6.1, in r²SCAN, HSE06 and PBEsol, all on that one structure, with a cutoff of 450 eV, real-space projectors, Gaussian smearing of 0.05 eV, the Γ point, and the Coulomb kernel cut off across the vacuum. The PAW files are Si_GW, N_GW, H, F, Ga_d and C. Each energy is the difference of two self-consistent total energies, with and without the hole (ΔSCF). The hole is spherical and has no spin, and the rest of the core is frozen. The runs have no spin. The electron leaves the slab. Our own classical correction turns the thin slab, with a hole in every cell, into a thick solid with one hole. It treats the hole as a charge in a layered dielectric (after Komsa and Pasquarello, Phys. Rev. Lett. 110, 095505, 2013), whose permittivity is the slab's own answer to a field in r²SCAN. With a hole the bands' fillings are held, with few or no empty bands, so VASP's warnings of too few bands and of their order are expected. The energy is minimised until a step gains under 3 meV, or for at most 16 steps (twice, if those still gain over 30), in PBEsol from the ground state's orbitals, and then in each other functional from the last one's. That aims at the state which grows out of the ground state, though where the hole pulls an empty level down, electrons can drift into it. Charges are Bader's, from critic2, and count the hole's own. They're only a rough guide to a shift, since a hole makes its atom's basin swell, and the border between two atoms of one element moves easily. So a species' gain of Bader electrons overstates what the hole draws from the slab, most of all where its atom is bonded to the surface. A bond here is a distance within about 0.4 Å of the sum of two covalent radii.", "scale": "The calculation gives only differences, so each functional is made to match one measured line of each element, which no shift depends on: Ga 2p3/2 at 1116.4 eV from the Fermi level in gallium (as given by the X-Ray Data Booklet), with HSE06 made to match r²SCAN on GaMe3 gas instead; C 1s at 290.84 eV in CH4 gas (as given by Wang and Chong, 2025); N 1s at 405.52 eV in NH3 gas (as given by Jana and Herbert, 2023); Si 2p3/2 at 107.1 eV in SiH4 gas (our estimate from the 107.3 eV that Ozaki et al., 2016 give for Si 2p, which we take for the doublet's centre). ", "known_errors": "Our lab check was on OH, water and small molecules on oxides, half of them on TiO₂. r²SCAN missed 14 measured shifts between two lines of one element in one sample by 0.30 eV on average, or 11% of their mean size (HSE06 by 0.31 eV and PBEsol by 0.29 eV), and by 1.1 at most, and had the right sign in 14 of the 14 of 0.2 eV or more. It missed 4 distances between lines of unlike elements by 0.34 eV on average, or 0.16% (HSE06 by 0.26 eV and PBEsol by 0.53 eV), and by 0.5 at most. That met our own marks. It had no case like this one, with such a species on this sort of substrate, so these values' errors may be larger. The scale of Ga is set in a metallic crystal, and carries over to other materials less well. On such scales r²SCAN's binding energies of gases were off from measurements by -0.1 to +0.1 eV for Sn, -1.2 to -0.3 eV for Ti, -1.1 to -0.3 eV for Cr, +0.3 to +0.4 eV for Fe and +0.2 to +0.9 eV for Co (at most 0.3%), and no other element was tested. A distance between such a line and another element's has that error too, and shifts between like compounds should be surer. On the molecules by which we chose the PAW files, r²SCAN's shifts differed on average from those of all-electron PySCF, whose whole core relaxes, by 0.04 eV for Ga (2%; 4 molecules; 0.29 eV in the final-state part alone), 0.05 eV for C (1%; 10 molecules; 0.03 eV in the final-state part alone), 0.04 eV for N (1%; 8 molecules; 0.02 eV in the final-state part alone) and 0.18 eV for Si (7%; 6 molecules; 0.11 eV in the final-state part alone). In tests on a few insulators and semiconductors, a line moved by 0.03 eV on average and 0.16 at most with the holes twice as far apart, at the same coverage (21 holes, in PBEsol); by 0.03 eV on average and 0.10 at most with a thicker slab (9 holes, in PBEsol); by 0.01 eV on average and 0.08 at most with a finer k-mesh (15 holes, in PBEsol); by 0.03 eV on average and 0.13 at most with a cutoff of 600 eV and exact projectors (9 holes, in r²SCAN). Between our thin slabs of one compound, the distance of the substrate's own lines from each other varies by up to about 0.4 eV (0.7 in SrTiO₃). No shift of a surface species from a free molecule was checked against measurements, and such a one also has the error of the face's vacuum level. The lines are for this coverage, and include the field of the species in the other cells. In three PBEsol tests outside metals, a quarter of the coverage moved a line by 0.14 to 0.37 eV, or 14 to 27% of the species' change to the vacuum level. A line also depends on its structure: bonds 0.02 Å shorter moved one molecule's Hf 4f by 0.22 eV.", "substrate": {"about": "Its own lines are of a hole on one atom near the clean slab's middle, which is only 5 Å under its outermost atoms, moved by their initial-state shifts to the mean of that element's atoms there.", "binding_energy_eV": {"Si 2p3/2": {"r²SCAN": 107.01, "HSE06": 107.09, "PBEsol": 106.86}, "N 1s": {"r²SCAN": 402.81, "HSE06": 402.91, "PBEsol": 402.93}}, "standard_deviation_of_those_atoms'_levels_in_r²SCAN_eV": {"Si": 0.25, "N": 0.38}, "electronic_permittivity_in_the_slab's_middle_in_r²SCAN": 4.0, "change_of_the_vacuum_level_from_the_clean_face's_in_r²SCAN_eV": 0.66}, "lines": [{"line": "Ga 2p3/2", "atom": "Ga1", "which_is": "Ga in GaMe3, bonded to 3 C, and to N of the surface", "atoms_like_it_with_itself": 1, "bond_lengths_ang": {"C": [1.97, 1.98, 1.98], "surface N": [2.28]}, "height_over_the_clean_face's_outermost_heavy_atom_ang": 1.3, "binding_energy_eV": {"r²SCAN": 1120.94, "HSE06": 1120.95, "PBEsol": 1120.83}, "shifts": [{"from": "free GaMe3's Ga bonded to 3 C", "eV": {"r²SCAN": -2.21, "HSE06": -2.21, "PBEsol": -2.24}, "initial-state_part_in_r²SCAN_eV": -1.06, "final-state_part_in_r²SCAN_eV": -1.15}], "in_r²SCAN": {"bader_charge_without_and_with_the_hole_e": [1.3, 1.57], "species'_gain_of_bader_electrons_with_the_hole": 0.14, "correction_for_the_hole's_images_already_included_eV": 2.78}}, {"line": "C 1s", "atom": "C2", "which_is": "C in GaMe3, bonded to 3 H and Ga", "atoms_like_it_with_itself": 3, "bond_lengths_ang": {"H": [1.09, 1.09, 1.1], "Ga": [1.98]}, "height_over_the_clean_face's_outermost_heavy_atom_ang": 1.6, "binding_energy_eV": {"r²SCAN": 287.92, "HSE06": 287.95, "PBEsol": 288.0}, "shifts": [{"from": "free GaMe3's C bonded to 3 H and Ga", "eV": {"r²SCAN": -1.65, "HSE06": -1.65, "PBEsol": -1.67}, "initial-state_part_in_r²SCAN_eV": -0.69, "final-state_part_in_r²SCAN_eV": -0.96}], "in_r²SCAN": {"bader_charge_without_and_with_the_hole_e": [-0.38, -1.2], "species'_gain_of_bader_electrons_with_the_hole": 0.08, "range_of_the_like_atoms'_initial-state_shifts_from_this_one_eV": [-0.1, 0.19], "correction_for_the_hole's_images_already_included_eV": 2.83}}, {"line": "N 1s", "atom": "N3", "which_is": "surface N bonded to H and 2 Si, and to Ga of the species", "atoms_like_it_with_itself": 1, "bond_lengths_ang": {"H": [1.02], "Si": [1.76, 1.78], "species Ga": [2.28]}, "height_over_the_clean_face's_outermost_heavy_atom_ang": -0.8, "binding_energy_eV": {"r²SCAN": 403.22, "HSE06": 403.3, "PBEsol": 403.28}, "shifts": [{"from": "the substrate's own line", "eV": {"r²SCAN": 0.41, "HSE06": 0.39, "PBEsol": 0.35}, "initial-state_part_in_r²SCAN_eV": 0.24, "final-state_part_in_r²SCAN_eV": 0.17}], "in_r²SCAN": {"bader_charge_without_and_with_the_hole_e": [-1.94, -1.63], "correction_for_the_hole's_images_already_included_eV": 2.45}}], "agreement_of_the_functionals": {"shifts_whose_sign_they_agree_on": 3, "shifts_whose_sign_they_disagree_on": 0, "their_mean_span": "0.04 eV, or 3% of the shifts' mean size"}, "clean_face's_top_atoms'_binding_energies_in_r²SCAN_eV": ["N bonded to H and 2 Si, 1.8 Å deep: 403.38", "N bonded to 3 Si, 3.1 Å deep: 402.11", "N bonded to 3 Si, 2.1 Å deep: 403.18"], "structure": {"about": "In Å, with z along the outward normal. The atoms with lines are numbered, and the rest of the species and the slab's nearest atoms follow.", "cell_ang": [[10.728, 0.0, 0.0], [0.593, 10.854, 0.0], [0.0, 0.0, 22.0]], "atoms": ["Ga1 0.00 0.00 0.00", "C2 -0.74 -1.82 0.27", "N3 0.73 -0.56 -2.08", "C 1.76 0.45 0.76", "H 2.50 -0.33 0.56", "H 1.69 0.56 1.84", "H 2.15 1.39 0.36", "C -1.36 1.41 -0.29", "H -1.50 1.99 0.63", "H -2.32 0.94 -0.53", "H -1.07 2.13 -1.06", "H -1.56 -2.02 -0.44", "H 0.00 -2.62 0.16", "H -1.18 -1.92 1.27", "H 0.97 -1.47 -1.70", "Si 1.97 0.16 -3.12", "Si -0.27 -0.65 -3.55", "H -2.71 1.74 -2.17", "N 0.76 0.51 -4.31", "F 1.21 3.46 -1.31", "N 0.20 -2.14 -4.25", "N -2.99 2.01 -3.10", "N 2.85 -1.20 -3.84", "F -1.35 4.71 -2.25", "H -2.23 -3.76 -2.61", "F -3.89 -1.63 -2.14", "N 2.73 1.65 -2.66", "N 0.15 3.03 -3.72", "N -1.94 -0.34 -3.59", "F 1.23 -4.23 -2.21", "N -2.20 -3.17 -3.44", "Si -2.99 -1.68 -3.46", "Si 1.68 3.07 -2.76", "Si 1.78 -2.13 -4.88", "Si -0.90 4.42 -3.75"]}, "run_times": ["the ground state of a slab in VASP, in PBEsol and then r²SCAN and then HSE06, with its answer to a field (108 atoms): 525 s on 16 vCPUs (Intel Xeon).", "a core hole of a slab in VASP, in PBEsol and then r²SCAN and then HSE06, 3 runs (108 atoms): 331 to 378 s each on 16 vCPUs (AMD EPYC, Intel Xeon)."]}